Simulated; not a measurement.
{"formula": "La2Co3Ge", "space_group": "R-3m", "property": "magnetic ground state among collinear orders", "method": {"name": "r²SCAN", "program": "dft", "known_error": "On metals of V to Ni other than oxides and halides in our tests, it told rightly whether a magnet has a net moment or is an antiferromagnet in 82 of 96, made strong magnets' net moments 14% too large on average, and gave moments to 13 of 22 that have no magnetic order. Its competing phases and elements may have used any of our builds. Put on one zero, their energies agreed within 0.13 meV per atom in nine of ten, but about one magnetic run in fifty ended in another state."}, "notes": ["The moments are spins alone, and a site's is that within a sphere whose radius is about 0.4 of its atom's shortest bond.", "r²SCAN puts the magnetic metals Cr, Fe and Co too low in energy beside many of their compounds, so one that has been made can seem unstable, most of all where that element is among its competing phases.", "Plain r²SCAN's moments in the antiferromagnetic metals that we tested were about right where the measured ones are large, but 1 to 2 μB too high where those are about 2 μB or less. Plain r²SCAN also gives moments, small or large, to many metals that have no magnetic order."], "caution": "Some of these results are doubtful; see the notes after them.", "structure": {"cell": {"a": 5.234, "c": 14.052}, "sites": [["La", "6c", 0, 0, 0.3838], ["Co", "9d", 0.5, 0, 0.5], ["Ge", "3a", 0, 0, 0]], "relaxed_in": "r²SCAN", "starting_structure": "a calculated one from the Alexandria database"}, "values": {"magnetic_order": "antiferromagnetic", "kind_of_order_is_decided_in_this_method": false, "net_moment_μB_per_formula_unit": 0.0, "site_moments_μB": {"La": [0.23, -0.23, 0.17, -0.17], "Co": [1.76, -1.76]}, "list_of_orders": [{"order": "parallel spins", "energy_meV_per_magnetic_atom": 0}, {"order": "the ground state's order (spins opposed in none of the Co–Co pairs at 2.63 Å and half at 4.86 Å)", "energy_meV_per_magnetic_atom": 1.7}, {"order": "spins opposed in none of the Co–Co pairs at 2.63 Å and all at 4.86 Å", "energy_meV_per_magnetic_atom": 22}, {"order": "spins opposed in 1/3 of the Co–Co pairs at 2.63 Å and 1/3 at 4.86 Å", "energy_meV_per_magnetic_atom": 101}]}, "ground_state": {"method": "r²SCAN", "program": "dft", "energy_above_hull_meV_per_atom": 262}, "notes_on_the_results": {"notes": ["By their coarse meshes of k-points, the list's energies can be several meV off.", "The crystal's relaxation moved far from the starting structure.", "The magnetic order is undecided, since the lowest states are too close to rank with confidence. One of them has a net moment of 3.7 μB per formula unit, and the values are for another. Spins are parallel out to 4.53 Å, and opposed in half of the Co–Co pairs at 4.92 Å and in none at 5.23 Å. The spins form (001) layers 4.7 Å apart, two up and two down.", "This is the lowest state found from 15 collinear starts. The list's distances and energies, per Co, are from rougher runs with fewer k-points, on the structure relaxed from parallel spins. With the two compared states relaxed and with the full k-points, this state lies 1.8 meV per Co below parallel spins. The list leaves out further states, from +112 up.", "In its magnetic order, a distortion shifts atoms by up to 0.01 Å, which is averaged out in the structure that is given."]}}